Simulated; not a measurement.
{"formula": "Sr2Ca2Co3FeO12", "space_group": "Pm", "property": "relaxed structure and formation energy", "method": {"name": "r²SCAN+U (U = 2.3 eV on Co and 2.5 eV on Fe)", "program": "dft", "known_error": "On oxides and halides with a U in our tests, it missed measured formation enthalpies by 0.03 eV per atom and volumes by 1% on average. Its competing phases and elements may have used any of our builds. Put on one zero, their energies agreed within 0.13 meV per atom in nine of ten, but about one magnetic run in fifty ended in another state."}, "notes": ["The hull is built from a list of measured and predicted phases of these elements, in the same method. Most of those were relaxed by a learned potential and then loosely by DFT, which in a few left the potential's cell as it was.", "The energies of the metals with a U, and of O₂, F₂ and Cl₂, each have a shift that is fitted to measured formation enthalpies.", "The states at the Fermi level are averaged over about 0.1 eV.", "A label such as Sr1 counts that element's sites, in the structure's order.", "The formation energy is relative to fcc Sr (ferromagnetic in r²SCAN, unlike the real metal; the moments lower that metal by about 8 meV per Sr atom), fcc Ca, Co's fitted energy, Fe's fitted energy and O₂'s fitted energy.", "r²SCAN+U can choose the wrong magnetic order, or give one to a crystal that really has none."], "caution": "Some of these results are doubtful; see the notes after them.", "structure": {"cell": {"a": 7.589, "b": 7.651, "c": 7.64, "beta": 89.5}, "sites": [["Sr", "1a", 0, 0, 0], ["Sr", "1a", 0.0001, 0, 0.4997], ["Sr", "1b", 0.0016, 0.5, -0.0022], ["Sr", "1b", 0.5025, 0.5, 0.518], ["Ca", "1a", 0.5033, 0, 0.5416], ["Ca", "1a", 0.4995, 0, 1.0222], ["Ca", "1b", 0.5044, 0.5, 1.024], ["Ca", "1b", 1.0061, 0.5, 0.4971], ["Co", "2c", 0.253, 0.2493, 0.2596], ["Co", "2c", 0.2554, 0.2511, 0.7596], ["Co", "2c", 0.7503, 0.252, 0.76], ["Fe", "2c", 0.7489, 0.2494, 0.2605], ["O", "1a", 0.2393, 0, 0.2269], ["O", "1a", 0.2963, 0, 0.792], ["O", "1a", 0.7075, 0, 0.7901], ["O", "1a", 0.7599, 0, 0.2327], ["O", "1b", 0.2129, 0.5, 0.722], ["O", "1b", 0.265, 0.5, 0.285], ["O", "1b", 0.7429, 0.5, 0.2853], ["O", "1b", 0.7919, 0.5, 0.7203], ["O", "2c", 0.0133, 0.2633, 0.2756], ["O", "2c", 0.2707, 0.2199, 0.5289], ["O", "2c", 0.2462, 0.2774, 0.9896], ["O", "2c", 0.4895, 0.2396, 0.2422], ["O", "2c", 0.5204, 0.29, 0.7765], ["O", "2c", 0.7575, 0.2773, 0.0191], ["O", "2c", 0.7302, 0.2194, 0.5022], ["O", "2c", 0.9825, 0.2191, 0.7502]], "relaxed_in": "r²SCAN+U (U = 2.3 eV on Co and 2.5 eV on Fe)", "before_relaxation": {"source": "a calculated one from the Materials Project", "space_group": "Pm", "cell": {"a": 7.591, "b": 7.821, "c": 7.68, "beta": 90}, "sites": [["Sr", "1a", 0, 0, 0], ["Sr", "1a", 0.0001, 0, 0.507], ["Sr", "1b", 0.0006, 0.5, 0.0003], ["Sr", "1b", 0.4982, 0.5, 0.5071], ["Ca", "1a", 0.5032, 0, 0.5145], ["Ca", "1a", 0.5031, 0, 0.9943], ["Ca", "1b", 0.5049, 0.5, 0.9942], ["Ca", "1b", 0.9955, 0.5, 0.5133], ["Co", "2c", 0.2502, 0.25, 0.2538], ["Co", "2c", 0.2513, 0.2499, 0.7538], ["Co", "2c", 0.7484, 0.2501, 0.7536], ["Fe", "2c", 0.7475, 0.2498, 0.2538], ["O", "1a", 0.2532, 0, 0.2536], ["O", "1a", 0.2704, 0, 0.7538], ["O", "1a", 0.7385, 0, 0.754], ["O", "1a", 0.744, 0, 0.2534], ["O", "1b", 0.2463, 0.5, 0.7528], ["O", "1b", 0.2515, 0.5, 0.2533], ["O", "1b", 0.7471, 0.5, 0.2531], ["O", "1b", 0.75, 0.5, 0.7545], ["O", "2c", 0.0126, 0.2512, 0.2554], ["O", "2c", 0.2501, 0.2494, 0.5189], ["O", "2c", 0.2536, 0.2498, 0.9884], ["O", "2c", 0.4866, 0.2492, 0.2525], ["O", "2c", 0.5115, 0.2527, 0.755], ["O", "2c", 0.743, 0.2499, 0.0064], ["O", "2c", 0.7478, 0.2497, 0.501], ["O", "2c", 0.9868, 0.2488, 0.7523]]}}, "values": {"formation_energy_eV_per_atom": -1.959, "energy_above_hull_meV_per_atom": 86, "band_gap_eV": 0.0, "states_at_fermi_level_per_eV_per_atom": 0.09, "unenhanced_sommerfeld_coefficient_mJ_per_K2_per_mol_of_atoms": 0.22, "density_g_per_cm3": 5.09, "volume_Å3_per_atom": 11.09, "magnetic_order": "ferromagnetic", "kind_of_order_is_decided_in_this_method": false, "net_moment_μB_per_formula_unit": 13.0, "dimensions_of_bonding": 3, "is_polar": true, "nearest_neighbours_Å": {"Co–O": 1.77, "Fe–O": 1.86, "Ca–O": 2.34, "Sr–O": 2.52}, "neighbours": {"Sr1 and Sr3": "12 O at 2.52 to 2.98 Å [SrO₁₂ cuboctahedron]", "Sr2": "10 O at 2.55 to 2.75 Å [2 more O at 3.13 to 3.18 Å]", "Sr4": "12 O at 2.54 to 2.90 Å", "Ca1": "11 O (6 at 2.42 to 2.46 and 5 at 2.86 to 3.05 Å) [1 more O at 3.14 Å]", "Ca2": "12 O (6 at 2.35 to 2.56 and 6 at 2.88 to 2.91 Å) [distorted CaO₁₂ cuboctahedron]", "Ca3": "10 O at 2.48 to 2.71 Å [2 more O at 3.17 to 3.21 Å]", "Ca4": "12 O (6 at 2.34 to 2.58 and 6 at 2.90 to 3.00 Å) [distorted CaO₁₂ cuboctahedron]", "Co1 and Co2": "6 O at 1.77 to 2.09 Å [CoO₆ octahedron, uneven bonds]", "Co3": "6 O at 1.77 to 1.99 Å [CoO₆ octahedron, uneven bonds, angles 87 to 93°]", "Fe": "6 O at 1.86 to 2.01 Å [FeO₆ octahedron]", "O1, O5 and O8": "2 Co at 1.93 to 1.95 Å (154 to 164° apart), 1 Ca at 2.34 to 2.51 Å and 2 Sr at 2.52 to 2.75 Å", "O2 and O3": "2 Co at 1.96 to 1.97 Å (157° apart), 2 Ca at 2.35 to 2.46 Å and 1 Sr at 2.74 to 2.75 Å", "O4": "2 Fe at 1.92 Å (166° apart), 2 Sr at 2.53 and 2.75 Å and 2 Ca at 2.56 and 3.05 Å", "O6": "2 Co at 1.93 Å (167° apart), 2 Ca at 2.54 and 2.69 Å and 2 Sr at 2.54 and 2.98 Å", "O7": "2 Fe at 1.93 Å (168° apart), 2 Sr at 2.54 and 2.93 Å and 2 Ca at 2.58 and 2.71 Å", "O9": "1 Co at 1.83 Å, 1 Fe at 2.01 Å (Co–O–Fe 170°), 1 Ca at 2.48 Å and 3 Sr (1 at 2.64, 1 at 2.79 and 1 at 2.92 Å)", "O10": "2 Co at 1.78 and 2.08 Å (164° apart), 2 Ca at 2.44 and 2.95 Å and 2 Sr at 2.67 and 2.77 Å", "O11": "2 Co at 1.77 and 2.08 Å (167° apart), 2 Sr at 2.52 and 2.83 Å and 2 Ca at 2.61 and 2.88 Å", "O12": "1 Co at 1.80 Å, 1 Fe at 1.98 Å (Co–O–Fe 171°), 3 Ca (1 at 2.49, 1 at 2.60 and 1 at 2.93 Å) and 1 Sr at 2.90 Å", "O13": "2 Co at 1.77 and 2.04 Å (161° apart), 3 Ca (1 at 2.48, 1 at 2.86 and 1 at 2.91 Å) and 1 Sr at 2.55 Å", "O14 and O15": "1 Fe at 1.86 Å, 1 Co at 1.99 Å (Fe–O–Co 163 to 167°), 2 Sr at 2.52 to 2.81 Å and 2 Ca (1 at 2.42 to 2.57 and 1 at 2.89 to 3.00 Å)", "O16": "2 Co at 1.78 and 2.09 Å (165° apart), 3 Sr (1 at 2.54, 1 at 2.55 and 1 at 2.87 Å) and 1 Ca at 2.90 Å"}, "shortest_distances_of_other_pairs_Å": {"Ca–Co": 3.15, "Ca–Fe": 3.23, "Sr–Co": 3.24, "Sr–Fe": 3.27, "Ca–Ca": 3.67, "Co–Co": 3.76, "Co–Fe": 3.76, "Sr–Ca": 3.77, "Fe–Fe": 3.82, "Sr–Sr": 3.82}, "lowest_mixture_of_other_formulas": [{"formula": "CaCo2O4", "space_group": "Pmmn", "share_of_atoms": 0.525, "formation_energy_eV_per_atom": -1.879, "structure_is_from": "the Materials Project"}, {"formula": "SrFeO3", "space_group": "Pm-3m", "share_of_atoms": 0.25, "formation_energy_eV_per_atom": -2.236, "structure_is_from": "the Materials Project"}, {"formula": "SrO2", "space_group": "C2/c", "share_of_atoms": 0.15, "formation_energy_eV_per_atom": -2.196, "structure_is_from": "OQMD"}, {"formula": "CaO2", "space_group": "C2/c", "share_of_atoms": 0.075, "formation_energy_eV_per_atom": -2.259, "structure_is_from": "OQMD"}], "energy_above_that_mixture_meV_per_atom": 86}, "notes_on_the_results": {"notes": ["DFT reaches this structure both by itself and after a learned potential has taken the relaxation's first steps. No distortion of lower symmetry was looked for, except any that an order of spins or orbitals brings, so the crystal may be unstable against one.", "The crystal's relaxation moved far from the starting structure.", "Through its 10 to 12 O, each Sr shares faces with 0 to 3 Sr, 2 to 5 Ca, 2 to 6 Co and 2 Fe, edges with 0 to 1 Sr, 0 to 1 Ca and 0 to 4 Co, and corners with 0 to 8 Sr and 2 to 11 Ca. Through its 10 to 12 O, each Ca shares faces with 2 to 6 Sr, 0 to 4 Ca, 2 to 6 Co and 2 Fe, edges with 0 to 1 Sr and 0 to 4 Co, and corners with 3 to 10 Sr and 0 to 8 Ca. Through its 6 O, Co1 shares faces with 4 Sr and 3 Ca, an edge with 1 Ca, and corners with 4 Co (Co–O–Co 164 to 167°) and 2 Fe. Through its 6 O, Co2 shares faces with 3 Sr and 3 Ca, edges with 1 Sr and 1 Ca, and corners with 6 Co (Co–O–Co 154 to 167°). Through its 6 O, Co3 shares faces with 3 Sr and 3 Ca, edges with 1 Sr and 1 Ca, and corners with 4 Co (Co–O–Co 154 to 165°) and 2 Fe. Through its 6 O, Fe shares faces with 4 Sr and 4 Ca, and corners with 4 Co and 2 Fe (Fe–O–Fe 166 to 168°).", "The SrO₂ in the mixture lies 9 meV per atom below a measured form, which is in space group I4/mmm (COD 1010114).", "No other structure of this formula was found to lie lower.", "The magnetic order is undecided, since the lowest states are too close to rank with confidence.", "Occupations of the d shells' natural orbitals, out of 1 for each spin, with U = 2.3 eV on Co and 2.5 eV on Fe: Co1, majority 1.00 × 3, 0.96, 0.83 and minority 0.99, 0.40, 0.30, 0.24, 0.21; Co2, majority 1.00 × 3, 0.95, 0.77 and minority 0.99, 0.44, 0.32, 0.27, 0.22; Co3, majority 1.00 × 3, 0.89, 0.77 and minority 0.99, 0.44, 0.33, 0.29, 0.25; Fe, majority 1.00 × 3, 0.92, 0.82 and minority 0.32, 0.26, 0.19, 0.18, 0.15.", "The electrons with a U may settle in several states, and this is the lowest that a search found in this cell.", "The crystal comes out as a metal with its U, which suits insulators: a U favours moments, and an order of charges or orbitals that would open a gap can be missed."]}, "run_times": {"relaxation_and_ground_state": ["The learned potential PET-OMat, first guess at the structure, which DFT may not use (40 atoms): 11 s on 4 vCPUs (Intel Xeon).", "r²SCAN+U single point, 64 runs: from 16 s (40 atoms, 16 k-points, spin-polarised, light settings) to 4.5 min (80 atoms, 100 k-points, spin-polarised) on 16 vCPUs, summing to 77 min.", "r²SCAN+U search for the lowest filling of the orbitals, 2 runs (40 atoms, 8 k-points, spin-polarised, light settings): 6.2 to 8.3 min each on 16 vCPUs (AMD EPYC).", "r²SCAN+U search for the lowest filling of the orbitals (40 atoms, 8 k-points, spin-polarised, light settings): 71 s on 4 vCPUs (AMD EPYC).", "r²SCAN+U relaxation, 3 runs (spin-polarised): from 2.1 min (40 atoms, 36 k-points, 9 steps) to 6.7 min (80 atoms, 48 k-points, 7 steps) on 16 vCPUs (AMD EPYC), summing to 12 min.", "r²SCAN+U single point with band energies, 2 runs (40 atoms, 200 k-points, spin-polarised): 2.8 min (bands at 10 k-points) and 4.6 min (bands at 134 k-points) on 16 vCPUs (AMD EPYC).", "Together these used 30 vCPU-hours."]}}